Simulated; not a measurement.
{"property": "binding energies and charge levels of a defect pair", "host": "wurtzite GaN", "formula": "GaN", "space_group": "P6_3mc", "defect": "As on a site of N next to a vacancy of Ga", "symbol": "As_N–v_Ga", "method": "The defects' values and the gaps are calculated by DFT, and not measured. The main ones are the hybrid HSE06's, with r²SCAN's beside them where those were obtained. The program is the DFT code (and for some runs version 0.2.0), a plane-wave PAW code, at 420 eV, with one mean-value k-point in each supercell. In every functional the cell is held at r²SCAN's lattice, and the host's sites and the distances between them are r²SCAN's. At each charge r²SCAN relaxed many starts in the small cell (sites, bonds made or broken, spins and random moves), and the best of those in the main cell. HSE06 then relaxed the best few at the charges that might be stable, with further starts where a carrier might settle on one atom. Charged cells have Kumagai and Oba's correction (Phys. Rev. B 89, 195205), by our own code, with the static permittivity. Band edges are the perfect crystal's in the same functional, a hybrid's from a coarse mesh plus r²SCAN's change to a fine one, and they aren't shifted to the measured gap. As a check of the size, r²SCAN's lowest structures were relaxed again in the large cell. There is no spin–orbit coupling, dispersion term or vibrational energy. Each run's spin is collinear and fixed. Open shells with no net spin were tried only on dangling bonds in a covalent crystal, or where some moments had turned over by themselves. Holes on separate anions were mostly tried only with parallel spins, so their net spin is undecided.", "known_error": "Against 60 measured levels of pairs, most of them in Si and none a deep one in an oxide, this method's HSE06 missed by 0.09 eV on average and by at most 0.42, so close levels or spins may be in the wrong order, and 14 of the 60 came out metastable or at or beyond a band's edge. Against 18 measured binding energies HSE06 missed by 0.21 eV on average and by at most 0.74, nearly always binding too strongly. Other functionals' values weren't checked against measurements. Levels in wide-gap oxides and nitrides are probably less sure, since they move with the share of exact exchange. The large cell moved about 95% of r²SCAN's levels and bindings by 0.09 eV or less, though it tends to move a layered host's further. Searching 61 defects again, with three times the random moves, found a lower state in HSE06 for 5 of them, by 0.2 to 0.5 eV, and at 7 of 183 stable charges.", "definitions": "The two parts are nearest neighbours of their kinds of site, and an interstitial lies beside its partner or on an atom beside it. A binding energy is the separate parts' energy less the pair's, so it's positive where they attract. At a fixed charge the parts share it in the cheapest way that their counted states allow, which may leave a hole (h⁺) or an electron (e⁻) to the crystal. At a given Fermi level each has its own stable charge, and electrons come and go at that level. A neutral defect is the lowest of its neutral state and its charged ones with their carriers given to the crystal, at the band's edge or self-trapped. Each charge has the lowest sites, shape and spin that were found for it, so a level may join states on unlike sites. Levels are thermodynamic. Stable charges, structures and unlabelled values are HSE06's. A level at or just beyond an edge is of a localised state, and may lie inside the real gap, above all where HSE06's is too narrow. Another functional's values are for the same charges, from its own valence band, and may lie outside its own gap. They're left out where no such state was obtained in it, or its lowest isn't counted. A state isn't counted if a carrier has over 30% of its weight spread on the far half of the atoms, so shallow, hydrogen-like levels are missing, and such a donor or acceptor shows as charged across the gap. Nor is one in which the host breaks down at an extreme charge, by joining its anions with more holes than the parts bring or by further atoms leaving their sites, though most that have a milder charge's shape do count, as do most pairs with v_O at +2. Such states weren't searched in full. A state's energy is its cell's less the perfect cell's, with its electrons exchanged at the valence band's top and no reservoir for its atoms. Its nearest atoms are in Å from its middle. An atom's moment is the spin in its share of the cell, which can be a neighbour's dangling bond's. A small v is a vacancy.", "notes_with_values_in_HSE06_unless_they_name_another_method": ["Some of these results are doubtful; see the notes after them."], "band_gap_eV": {"HSE06": 3.2, "r2SCAN": 2.35}, "binding_energies": {"at_fixed_charge": [{"reaction": "As_N(0) + v_Ga(0) → As_N–v_Ga(0)", "doubt": "Undecided, since in HSE06 it would move by +0.9 eV with the rearranged states that aren't counted.", "binding_eV": {"HSE06": 4.01, "r2SCAN": 3.71, "r2SCAN_in_the_large_cell": 3.69}}, {"reaction": "As_N(0) + v_Ga(-1) → As_N–v_Ga(-1)", "binding_eV": {"HSE06": 3.3, "r2SCAN": 3.21, "r2SCAN_in_the_large_cell": 3.22}}, {"reaction": "As_N(0) + v_Ga(-2) → As_N–v_Ga(-2)", "binding_eV": {"HSE06": 2.62, "r2SCAN": 2.59, "r2SCAN_in_the_large_cell": 2.59}}, {"reaction": "As_N(0) + v_Ga(-3) → As_N–v_Ga(-3)", "binding_eV": {"HSE06": 1.82, "r2SCAN": 1.77, "r2SCAN_in_the_large_cell": 1.77}}], "by_fermi_level_in_HSE06": [{"fermi_level": "the valence band's top", "reaction": "As_N(+1) + v_Ga(+1) + 2 e⁻ → As_N–v_Ga(0)", "doubt": "Undecided, since in HSE06 it would move by +1.8 eV with the rearranged states that aren't counted.", "binding_eV": {"HSE06": 2.89}}, {"fermi_level": "mid-gap", "reaction": "As_N(0) + v_Ga(-1) → As_N–v_Ga(0) + e⁻", "doubt": "Undecided, since in HSE06 it would move by +0.9 eV with the rearranged states that aren't counted.", "binding_eV": {"HSE06": 3.83}}, {"fermi_level": "the conduction band's bottom", "reaction": "As_N(0) + v_Ga(-3) → As_N–v_Ga(-3)", "binding_eV": {"HSE06": 1.82}}], "between_neutral_defects_in_HSE06": {"doubt": "Undecided, since in HSE06 it would move by +0.9 eV with the rearranged states that aren't counted.", "binding_eV": {"HSE06": 4.01}, "with_their_carriers_in_the_crystal": []}, "further_apart_in_r2SCAN": {"charge": -3, "about": "Some pairings beyond nearest neighbours, on the nearest pair's kinds of site, each relaxed once at its spin, with no search. A negative energy means that it's bound more strongly.", "pairings": [{"sites_apart_Å": 3.23, "energy_above_the_nearest_pair_eV": {"r2SCAN": 1.51}}, {"sites_apart_Å": 3.73, "energy_above_the_nearest_pair_eV": {"r2SCAN": 1.76}}, {"sites_apart_Å": 3.74, "energy_above_the_nearest_pair_eV": {"r2SCAN": 1.73}}, {"sites_apart_Å": 3.74, "energy_above_the_nearest_pair_eV": {"r2SCAN": 1.74}}, {"sites_apart_Å": 4.54, "energy_above_the_nearest_pair_eV": {"r2SCAN": 1.71}}]}}, "stable_charges_in_HSE06": [0, -1, -2, -3], "charge_transition_levels": [{"transition": "(0/-1)", "above_valence_band_eV": {"HSE06": 2.13, "r2SCAN": 1.48, "r2SCAN_in_the_large_cell": 1.47}, "below_conduction_band_in_HSE06_eV": 1.06}, {"transition": "(-1/-2)", "above_valence_band_eV": {"HSE06": 2.51, "r2SCAN": 1.98, "r2SCAN_in_the_large_cell": 1.99}, "below_conduction_band_in_HSE06_eV": 0.69}, {"transition": "(-2/-3)", "above_valence_band_eV": {"HSE06": 3.02, "r2SCAN": 2.56, "r2SCAN_in_the_large_cell": 2.57}, "below_conduction_band_in_HSE06_eV": 0.18}], "parts_alone": {"As_N": {"stable_charges_in_HSE06": [1, 0], "charge_transition_levels": [{"transition": "(+1/0)", "above_valence_band_eV": {"HSE06": 0.4, "r2SCAN": 0.06, "r2SCAN_in_the_large_cell": 0.05}, "below_conduction_band_in_HSE06_eV": 2.79}]}, "v_Ga": {"stable_charges_in_HSE06": [1, 0, -1, -2, -3], "charge_transition_levels": [{"transition": "(+1/0)", "above_valence_band_eV": {"HSE06": 0.72, "r2SCAN": 0.04, "r2SCAN_in_the_large_cell": 0.04}, "below_conduction_band_in_HSE06_eV": 2.48}, {"transition": "(0/-1)", "above_valence_band_eV": {"HSE06": 1.42, "r2SCAN": 0.98, "r2SCAN_in_the_large_cell": 1.0}, "below_conduction_band_in_HSE06_eV": 1.78}, {"transition": "(-1/-2)", "above_valence_band_eV": {"HSE06": 1.83, "r2SCAN": 1.36, "r2SCAN_in_the_large_cell": 1.35}, "below_conduction_band_in_HSE06_eV": 1.37}, {"transition": "(-2/-3)", "above_valence_band_eV": {"HSE06": 2.22, "r2SCAN": 1.74, "r2SCAN_in_the_large_cell": 1.74}, "below_conduction_band_in_HSE06_eV": 0.98}]}}, "states": [{"method": "HSE06", "charge": 0, "stable_for_fermi_levels_eV": [0.0, 2.13], "net_spin_μB": 1, "structure": "One As lies 0.79 Å from a 4-fold site of Ga, with 3 N at 2.07 to 2.58 Å and 3 Ga at 2.47 to 2.73 Å. A 4-fold site of N is empty, 1.20 Å from the As. Its largest moments, in μB, are 0.25 on As, 0.18 on Ga, 0.12 on Ga and 0.11 on N.", "energy_eV": {"HSE06": -682.848}, "of_which_Kumagai_Oba_correction_eV": 0, "nearest_atoms": ["As 0.51 0.20 0.24", "Ga -2.11 0.86 0.48", "Ga -0.37 -2.10 0.51", "Ga -0.42 -0.13 -2.30", "N 2.48 -0.21 -0.24", "N 1.01 0.65 2.25", "N 1.09 2.65 -0.28"]}, {"method": "HSE06", "charge": -1, "stable_for_fermi_levels_eV": [2.13, 2.51], "net_spin_μB": 0, "structure": "One As lies 0.88 Å from a 4-fold site of N, with 4 Ga at 2.43 to 3.09 Å and 3 N at 2.49 to 2.50 Å. A 4-fold site of Ga is empty, 1.06 Å from the As.", "energy_eV": {"HSE06": -680.713}, "of_which_Kumagai_Oba_correction_eV": 0.187, "nearest_atoms": ["As -0.44 -0.25 -0.17", "N 1.99 -0.71 -0.50", "N 0.39 2.08 -0.50", "N 0.37 0.21 2.13", "Ga -1.03 -2.56 0.28", "Ga -2.74 0.39 0.29", "Ga -1.03 -0.59 -2.52"], "next_state_found": {"method": "HSE06", "higher_by_eV": {"HSE06": 0.27}, "net_spin_μB": 2, "structure": "One As lies 0.90 Å from a 4-fold site of Ga, with 3 N at 2.38 to 2.68 Å and 4 Ga at 2.43 to 3.03 Å. A 4-fold site of N is empty, 1.07 Å from the As. Its largest moments, in μB, are 0.46 on As, 0.29 on N, 0.29 on N, 0.20 on Ga and 0.18 on Ga."}}, {"method": "HSE06", "charge": -2, "stable_for_fermi_levels_eV": [2.51, 3.02], "net_spin_μB": 1, "structure": "One As lies 0.72 Å from a 4-fold site of N, with 3 Ga at 2.36 to 2.37 Å and 3 N at 2.75 to 2.77 Å. A 4-fold site of Ga is empty, 1.22 Å from the As. Its largest moments, in μB, are 0.35 on As, 0.12 on N, 0.12 on N and 0.11 on N.", "energy_eV": {"HSE06": -678.206}, "of_which_Kumagai_Oba_correction_eV": 0.701, "nearest_atoms": ["As -0.50 -0.29 -0.20", "N 0.48 2.26 -0.50", "N 2.21 -0.73 -0.51", "N 0.46 0.27 2.34", "Ga -1.02 -2.53 0.28", "Ga -2.71 0.38 0.28", "Ga -1.01 -0.58 -2.49"], "next_state_found": {"method": "HSE06", "higher_by_eV": {"HSE06": 0.18}, "net_spin_μB": 1, "structure": "One As lies 0.67 Å from a 4-fold site of N, with 3 Ga at 2.34 to 2.35 Å and 3 N at 2.81 to 2.83 Å. A 4-fold site of Ga is empty, 1.29 Å from the As. Its largest moments, in μB, are 0.36 on As, 0.13 on N, 0.12 on N and 0.11 on N."}}, {"method": "HSE06", "charge": -3, "stable_for_fermi_levels_eV": [3.02, 3.2], "net_spin_μB": 0, "structure": "One As lies 0.72 Å from a 4-fold site of N, with 3 Ga at 2.32 to 2.33 Å and 3 N at 2.89 to 2.94 Å. A 4-fold site of Ga is empty, 1.22 Å from the As.", "energy_eV": {"HSE06": -675.187}, "of_which_Kumagai_Oba_correction_eV": 1.528, "nearest_atoms": ["As 0.00 -0.58 -0.20", "N -1.82 1.64 -0.54", "N 1.83 1.64 -0.53", "N 0.00 0.57 2.50", "Ga -1.64 -2.17 0.24", "Ga 1.64 -2.17 0.24", "Ga 0.00 -1.21 -2.45"], "next_state_found": {"method": "HSE06", "higher_by_eV": {"HSE06": 0.11}, "net_spin_μB": 0, "structure": "One As lies 0.69 Å from a 4-fold site of N, with 3 Ga at 2.32 Å and 3 N at 2.94 Å. A 4-fold site of Ga is empty, 1.26 Å from the As."}}], "search": {"charges_tried": [-5, -4, -3, -2, -1, 0, 1], "r2SCAN_relaxations_in_the_small_cell": 247, "r2SCAN_relaxations_in_the_main_cell": 33, "HSE06_relaxations": 17}, "host_crystal": {"lattice": "relaxed in r²SCAN", "primitive_cell_Å": ["3.1830 0.0000 0.0000", "-1.5915 2.7566 0.0000", "0.0000 0.0000 5.1833"], "atoms_Å": ["Ga 0.0000 1.8377 0.0001", "Ga 1.5915 0.9189 2.5917", "N 0.0000 1.8377 1.9530", "N 1.5915 0.9189 4.5447"], "static_permittivity_in_r2SCAN_xx_yy_zz": [9.6, 9.6, 10.6], "supercells": {"small": {"atoms": 72, "nearest_image_Å": 9.9}, "main": {"atoms": 156, "nearest_image_Å": 12.6, "matrix": [[3, -1, 1], [-2, -3, 2], [1, -2, -2]], "k_point": [0.23, 0.27, 0.25]}, "large": {"atoms": 312, "nearest_image_Å": 16.4}}}, "notes_on_the_results": {"notes_with_values_in_HSE06_unless_they_name_another_method": ["As_N–v_Ga(0) is metastable: in r²SCAN the same atoms are 0.76 eV lower as another defect, which isn't counted and wasn't itself searched. There: One As lies on a 4-fold site of Ga, with 3 N at 1.93 to 1.95 Å. A 4-fold site of N is empty, 1.88 Å from the As. Its largest moments, in μB, are 0.26 on Ga and 0.10 on Ga.", "As_N–v_Ga(0) is metastable: in HSE06 the same atoms are 0.88 eV lower as another defect, which isn't counted and wasn't itself searched. There: One As lies on a 4-fold site of Ga, with 3 N at 1.92 to 1.93 Å. A 4-fold site of N is empty, 1.89 Å from the As. Its largest moments, in μB, are 0.22 on Ga and 0.17 on Ga.", "In HSE06, for Fermi levels from 0.00 to 1.51 eV, the atoms of As_N–v_Ga are lowest at the charge +1, by up to 2.40 eV, with an atom on or near another's site. That is taken as another defect and isn't counted, so the charges that are given as stable there are only metastable. There: One As lies 0.61 Å from a 4-fold site of Ga, with 2 N at 1.93 to 1.95 Å and 1 Ga at 2.56 Å. A 4-fold site of N is empty, 1.43 Å from the As.", "No state of As_N–v_Ga(+1) was found, as each relaxation that ended had changed it into other defects or distorted the whole cell.", "v_Ga(+1) has another spin within 0.1 eV, so its spin is undecided.", "v_Ga(0) has another spin within 0.1 eV, so its spin is undecided.", "v_Ga(+2) has a state in which atoms of the host have joined or left their sites to take the further holes, which isn't counted. It would lie under the less positive charges for a Fermi level below 0.34 eV.", "v_Ga(+3) has a state in which atoms of the host have joined or left their sites to take the further holes, which isn't counted. It would lie under the less positive charges for a Fermi level below 0.28 eV."]}, "run_times": ["search of many r²SCAN relaxations, four at a time, in the small cell, 12 runs (71 to 72 atoms): 116 to 2,184 s each on 16 vCPUs (AMD EPYC).", "r²SCAN relaxation, in the main cell, 40 runs: 49 to 359 s each on 8 vCPUs (AMD EPYC).", "HSE06 band edges, in the primitive cell (4 atoms): 11 s on 32 vCPUs (AMD EPYC).", "r²SCAN band edges, in the primitive cell, 2 runs (4 atoms): 6 to 9 s each on 32 vCPUs (AMD EPYC).", "HSE06 relaxation, in the main cell, 18 runs: 6 to 30 s each on one H100.", "HSE06 relaxation, in the main cell, which ended unfinished: 33 s on one H100.", "r²SCAN relaxation, in the large cell: 58 s on 32 vCPUs (AMD EPYC).", "r²SCAN relaxation, in the large cell, 4 runs: 7 to 15 s each on one H100."]}